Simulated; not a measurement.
{"formula": "Mg3MnSe4", "space_group": "Pmn2_1", "property": "piezoelectric response", "method": {"name": "r²SCAN+rVV10, from the Berry phases and stresses of strained cells, the Born charges and the vibrations at Γ, at 0 K, with those charges from Berry phases, and with the electronic permittivity in HSE06, in its magnetic order and averaged over that order's domains", "program": "dft", "known_error": "In our tests of r²SCAN on three crystals like wurtzite, d₃₃ was 2 to 20% from the measured one, and a soft crystal's coefficients, or those whose electrons' and atoms' parts largely cancel, can be much further off; none of those tests was on a magnet."}, "notes": ["The coefficients are the independent ones of one structural domain, in Voigt's notation, with x along a and y in the plane of a and b. e is for a held strain, and d for a free crystal. Both change sign in the inverted crystal.", "The remaining notes are on the crystal's structure and ground state.", "Without a U, the gap in r²SCAN+rVV10 of a compound with moments on an open d shell can be several times too narrow.", "r²SCAN+rVV10 can choose the wrong magnetic order, or give one to a crystal that really has none."], "caution": "Some of these results are doubtful; see the notes after them.", "structure": {"cell": {"a": 8.386, "b": 7.261, "c": 6.782}, "sites": [["Mg", "2a", 0, 0.1652, 0], ["Mg", "4b", 0.2504, 0.6671, -0.0004], ["Mn", "2a", 0, 0.8327, 0.4993], ["Se", "2a", 0, 0.1633, 0.6207], ["Se", "2a", 0, 0.8322, 0.1249], ["Se", "4b", 0.2483, 0.6678, 0.6204]], "relaxed_in": "r²SCAN+rVV10", "starting_structure": "a guess, made by putting other elements into another crystal's structure, and relaxing or resizing it with learned potentials"}, "values": {"largest_longitudinal_e_C_per_m2": 0.44, "largest_longitudinal_d_pC_per_N": 10.7, "largest_shear_d_pC_per_N": 14.5, "size_of_hydrostatic_d_pC_per_N": 0.4, "largest_longitudinal_g_mV_m_per_N": 150, "largest_thickness_coupling_k2_percent": 3.7, "largest_shear_thickness_coupling_k2_percent": 6.0, "largest_clamped_film_e31f_C_per_m2": 0.42, "largest_harvesting_figure_GPa": 2.6, "e_C_per_m2": {"e15": 0.15, "e24": 0.15, "e31": 0.2, "e32": 0.2, "e33": -0.44}, "d_pC_per_N": {"d15": 10.2, "d24": 10.3, "d31": 5.1, "d32": 5.1, "d33": -10.7}, "elastic_constants_GPa": {"C11": 74.8, "C12": 44.1, "C13": 38.3, "C22": 74.7, "C23": 38.4, "C33": 77.6, "C44": 14.3, "C55": 14.4, "C66": 15.3}}, "ground_state": {"method": "r²SCAN+rVV10", "program": "dft", "energy_above_hull_meV_per_atom": 29, "magnetic_order": "antiferromagnetic"}, "notes_on_the_results": {"notes": ["Those differ slightly, which adds to the error of any difference between the runs, and can by itself fail a check.", "Perturbation theory here doesn't take r²SCAN with spin, so the electronic permittivity, on which k² and g rest in part, is HSE06's. The field's k-mesh was a little too coarse. So HSE06's response is corrected by half of the change that PBEsol+U shows from that mesh to a converged one, since HSE06's electronic permittivity changed by about that share in our tests. Uncorrected, the mean electronic permittivity is 4.44. In our tests HSE06's electronic permittivity was 5% below the measured one in MnO, and 7 to 25% below PBEsol+U's in four oxides.", "The longitudinal e is largest in size along c, at −0.44 C/m². Of that, +0.48 comes from the electrons with the atoms held, and −0.92 from the atoms' shifts, to which the vibration at 268 cm⁻¹ (77% Mg and 23% Se, by kinetic energy) gives −0.63.", "A plate's most nearly longitudinal thickness vibration has a coupling k² of up to 3.7%, with the plate's normal along c. Along it, the static permittivity with the cell held is 7.3, and the stiffness against stretching is 78 GPa. A shear thickness vibration's k² is up to 6.0%, with the normal along (x, y, z) = (0.00, 0.54, 0.84). Its motion is along (x, y, z) = (0.00, 0.87, −0.49), with an e of 0.27 C/m² in size and a stiffness at zero field of 18.0 GPa. The static permittivity along that normal is 7.1.", "In a film that its substrate holds in the plane, the transverse coefficient e₃₁,f, which is the charge on its faces for a stretch in the plane, is up to 0.42 C/m² in size, with the film's normal along c. With that normal, e₃₁,f is +0.42 C/m² for any stretch in the plane. Of the +0.42, −0.48 comes from the electrons with the atoms held, and +0.90 from the atoms' shifts, to which the vibration at 268 cm⁻¹ (77% Mg and 23% Se, by kinetic energy) gives +0.59. The harvesting figure e₃₁,f²/ε is up to 2.6 GPa, with the normal along c, where the film's relative permittivity is 7.6.", "In size, the largest longitudinal d is 10.7 pC/N, along c. The largest voltage coefficient g of a plate with electrodes on its faces, which is d over the free crystal's permittivity, both along its normal, is 150 mV m/N, along c. The largest shear coefficient of any cut is 14.5 pC/N in size, with the field along (x, y, z) = (0.00, 0.52, 0.85), and the shear in a plane that contains the field. The hydrostatic coefficient, which is the polarisation that an equal pressure on all sides gives, is 0.4 pC/N in size. For a field along the polar axis, in whichever sense gives the larger result, the least of the three principal strain coefficients is −5.1 pC/N.", "For comparison, the crystal was relaxed again and calculated wholly in PBEsol, with a U of 3.9 eV on Mn, without dispersion forces. Its volume there is 1.0% larger. Its gap on the k-mesh is then 2.33 eV. That gives a largest longitudinal e of 0.45 C/m² and d of 12.9 pC/N. That relaxation, and any run in PBEsol with phonons or Berry phases, count in this record's times, but not in its values."]}, "run_times": {"this_property": ["r²SCAN+rVV10 finite-difference Γ-point phonons with their ground state (32 atoms, 16 k-points, spin-polarised): 24 min on 16 vCPUs (AMD EPYC).", "r²SCAN+rVV10 single point with Berry-phase polarisation, 58 runs (32 atoms, 36 k-points, spin-polarised): 33 s to 1.7 min each on 16 vCPUs (AMD EPYC), summing to 73 min.", "HSE06 single point (32 atoms, 8 k-points, spin-polarised): 2.4 min on 16 vCPUs (AMD EPYC).", "HSE06 DFPT permittivity and Born charges with their ground state (32 atoms, 8 k-points, spin-polarised): 99 min on 32 vCPUs (AMD EPYC).", "PBEsol+U single point, 3 runs (32 atoms, spin-polarised): from 17 s (16 k-points) to 46 s (54 k-points) on 16 vCPUs (AMD EPYC), summing to 99 s.", "PBEsol+U single point with band energies, 5 runs (32 atoms, 54 k-points, spin-polarised): from 46 s (bands at 5 k-points) to 2.6 min (bands at 59 k-points) on 16 vCPUs (AMD EPYC), summing to 7.6 min.", "PBEsol+U DFPT permittivity and Born charges with their ground state (32 atoms, 8 k-points, spin-polarised): 8.0 min on 16 vCPUs (AMD EPYC).", "PBEsol+U DFPT permittivity and Born charges with their ground state (32 atoms, 16 k-points, further k-points of its own for the field's response, spin-polarised): 3.0 min on 16 vCPUs (AMD EPYC).", "PBEsol+U relaxation (32 atoms, 16 k-points, spin-polarised, 4 steps): 26 s on 16 vCPUs (AMD EPYC).", "PBEsol+U DFPT Γ-point phonons, permittivity and Born charges with their ground state (32 atoms, 16 k-points, further k-points of its own for the field's response, spin-polarised): 9.9 min on 16 vCPUs (AMD EPYC).", "PBEsol+U single point with Berry-phase polarisation, 9 runs (32 atoms, 36 k-points, spin-polarised): 29 to 44 s each on 16 vCPUs (AMD EPYC), summing to 5.4 min.", "Together these used 89 vCPU-hours."]}}